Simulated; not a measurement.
{"material": "amorphous SiO₂/largely crystalline HfO₂ with an oxide layer of 75% Po and 25% Ra", "family": "dipole layers between amorphous silica and largely crystalline hafnia", "design": {"dopant": "Ra", "codopant": "Po", "share": 75}, "added_cations_1e14_per_cm2": {"Po": 5.44, "Ra": 1.81}, "method": "Learned potentials made this structure. NEP89 quenched the two films, and PET-MAD relaxed them, and then, with every mass set to 25 u, melted the middle of the stack at 5000 K, held it at 3200 K for 4.5 ps, cooled it to 1400 K in 9 ps and then to 100 K, and relaxed it. r²SCAN at 500 eV (PAW, Γ point, dipole correction) then relaxed it for up to 12 steps, towards 0.12 eV/Å. Atoms tagged 0 stayed where the potentials put them, and those tagged 2 moved as one body. The undoped stacks' and crystalline oxides' values were calculated beforehand in the DFT code, with the same PAW files. A threshold shift is the vacuum step of a blank, which is the same stack with a layer of HfO₂, less this stack's.", "check_against_measurements": "This method missed its check: for six elements, differences between mean shifts were 0.32 V off, where 0.25 was allowed and predicting no change gives 0.44. That supports a large change's direction, and not its size. The other quantities are unchecked. No measured shift was compared for Po. No measured shift was compared for Ra.", "limits": "There is no silicon channel, gate metal or fixed charge, and the layer was put at the interface by hand. The potentials have no explicit long-range electrostatics. PET-MAD's energies favour large dipoles more than r²SCAN's do, so it probably exaggerates differences between layers. The slab's free faces can set its gap. The melt's height is fixed by an assumed volume for each oxide, which the added thickness mostly repeats.", "note": "This is one small glass. Its step scatters from glass to glass by 0.6 to 1.2 V, depending on the layer, so only the mean of many is a prediction. A state's shares are as the DFT code divides it among the atoms, and another division would give other shares.", "zero_of_the_shifts": "The blank only adds HfO₂ to HfO₂, which should shift nothing, yet its vacuum step lies 0.26 ± 0.05 V from that of the stack with no layer, for an unknown cause. So the zero of these shifts is unsure by about that much, and those from the blank were mostly more negative than the measured ones.", "threshold_shift_of_all_cells_V": {"mean": -1.266, "standard_error": 0.074, "cells": 126, "mean_from_the_stack_with_no_layer": -0.997}, "left_out_of_the_mean_because": "the gap was under 0.2 eV", "r2SCAN": {"vacuum_step_hafnia_less_silica_eV": 1.728, "slab_gap_eV": 0.017, "highest_filled_state_shares": {"Si": 0.0, "O": 0.94, "Hf": 0.05, "Po": 0.01, "Ra": 0.0}, "lowest_empty_state_shares": {"Si": 0.03, "O": 0.44, "Hf": 0.0, "Po": 0.53, "Ra": 0.0}, "threshold_shift_V": -2.125, "largest_force_left_eV_per_angstrom": 0.091, "dopants": {"Po": {"effective_coordination_number": 3.65, "oxygen_bond_angstrom": 2.085, "share_of_its_oxygens_on_Si": 0.3, "share_of_its_oxygens_on_Hf": 0.65}, "Ra": {"effective_coordination_number": 8.33, "oxygen_bond_angstrom": 2.956, "share_of_its_oxygens_on_Si": 0.18, "share_of_its_oxygens_on_Hf": 0.76}}, "Si_O_Si_bridges": 43, "oxygens_on_one_Si": 10, "O_O_bonds": 0}, "structure_from_the_learned_potentials": {"cell_angstrom": [10.5, 10.5, 31.0], "elements": "Si O O Si Si Si Si O O Si Si O Si O O O O O O Si O O Si O O O O Si O Si O Si O O O O O O Si O O O Si O Si O Si Si O Si O Si Si O O Si O O O O O O O Si O Si O O O O O O O O O O Hf O O O O O O Hf Hf O Hf Hf Hf Hf O Hf O O Hf Hf Hf O O O O O O Hf Hf O O O O O O O Hf O O Hf O O O O O Hf O Hf O O O O O O O Hf O Hf O Hf Hf O O O Hf O Hf Hf Po O O Po Ra Ra O Po O Po O O O O O O O Po O Po O O", "tags": "1110011111001010100011011001101010001010101110000111001010011011011101011112112112111111121112112111212211211121221112212111221212211211211122111111111111111111111111", "positions_angstrom": [[9.35, 0.836, 13.457], [4.358, 4.696, 10.959], [3.076, 8.157, 11.634], [3.596, 3.694, 6.835], [5.059, 10.08, 8.654], [6.871, 3.942, 14.136], [2.311, 3.097, 14.088], [10.322, 10.202, 12.745], [9.477, 2.033, 12.368], [1.672, 7.351, 11.661], [6.963, 6.134, 8.422], [6.933, 4.547, 8.712], [0.415, 9.974, 11.239], [4.485, 0.013, 5.444], [6.864, 2.462, 14.819], [4.47, 0.942, 7.958], [1.824, 0.263, 11.172], [0.477, 1.61, 8.101], [4.698, 9.013, 7.507], [1.615, 8.083, 7.293], [2.881, 4.145, 13.01], [10.153, 5.782, 9.552], [4.222, 6.594, 6.787], [0.004, 4.302, 11.671], [8.107, 3.665, 10.877], [10.227, 4.294, 7.444], [6.672, 10.283, 8.821], [4.347, 9.091, 11.476], [2.597, 1.663, 13.314], [5.058, 1.201, 6.441], [6.531, 6.192, 19.474], [3.952, 9.093, 6.043], [10.058, 0.032, 9.96], [4.401, 7.62, 5.507], [2.312, 8.982, 6.084], [0.42, 6.954, 7.221], [1.841, 5.988, 10.821], [8.428, 6.353, 7.719], [4.324, 3.386, 9.99], [5.656, 6.439, 7.53], [0.604, 8.38, 11.012], [4.059, 3.789, 8.382], [3.005, 1.114, 11.858], [3.449, 2.214, 10.744], [7.232, 3.286, 9.61], [4.502, 2.638, 5.99], [7.608, 0.792, 7.922], [0.862, 3.185, 7.919], [8.03, 2.126, 8.793], [7.127, 7.613, 11.288], [1.301, 7.057, 13.207], [0.742, 4.902, 10.371], [9.959, 5.845, 7.96], [2.048, 3.235, 6.818], [8.048, 8.955, 10.94], [10.395, 0.1, 8.355], [6.832, 6.944, 9.818], [1.39, 3.783, 9.345], [3.802, 5.15, 6.186], [4.345, 9.635, 9.964], [4.174, 10.5, 12.295], [8.996, 0.065, 7.493], [3.223, 0.521, 18.525], [4.264, 4.905, 12.631], [0.916, 9.347, 8.094], [9.129, 3.587, 12.121], [5.805, 2.649, 10.029], [5.705, 8.336, 11.826], [6.688, 1.162, 6.606], [3.198, 3.136, 15.465], [2.917, 7.122, 7.702], [7.772, 6.798, 12.448], [6.491, 8.347, 21.639], [3.062, 6.871, 16.2], [0.983, 8.386, 15.518], [6.839, 0.125, 25.556], [8.001, 2.715, 19.417], [2.135, 8.782, 17.956], [8.769, 5.901, 23.916], [9.187, 7.398, 21.772], [0.445, 5.766, 20.624], [10.033, 3.861, 23.174], [1.597, 3.389, 20.896], [9.419, 9.798, 18.851], [8.482, 6.776, 18.839], [5.533, 0.114, 19.506], [2.392, 9.854, 20.144], [5.342, 6.776, 20.974], [0.328, 2.184, 22.149], [5.367, 5.701, 24.425], [3.841, 7.833, 19.722], [5.703, 2.16, 22.615], [7.01, 1.813, 20.966], [3.68, 9.292, 24.384], [7.008, 10.155, 20.731], [10.383, 5.853, 22.622], [7.706, 7.479, 23.21], [4.298, 2.483, 21.184], [8.438, 2.872, 17.296], [6.876, 5.136, 15.215], [6.751, 4.702, 25.399], [7.691, 8.656, 19.25], [0.471, 7.402, 23.68], [5.599, 9.744, 24.365], [2.376, 6.64, 20.477], [1.303, 8.344, 20.961], [7.513, 2.568, 23.466], [6.274, 5.96, 22.612], [3.836, 5.244, 20.805], [3.676, 7.381, 22.137], [2.091, 2.364, 23.3], [0.748, 3.152, 14.386], [2.843, 0.436, 23.128], [6.165, 7.772, 24.536], [4.692, 5.397, 17.181], [2.899, 4.53, 17.052], [10.175, 7.915, 18.575], [6.484, 0.157, 22.748], [4.725, 3.988, 23.402], [6.495, 10.326, 15.657], [3.613, 6.432, 24.928], [3.068, 3.93, 22.227], [0.716, 0.201, 18.901], [1.02, 7.112, 17.147], [8.648, 9.158, 23.827], [9.992, 0.693, 23.271], [8.0, 0.825, 18.662], [9.004, 2.288, 25.505], [9.11, 10.092, 20.905], [1.94, 5.527, 22.893], [4.56, 1.178, 23.952], [7.973, 1.036, 16.49], [1.932, 5.781, 18.54], [8.281, 0.817, 24.386], [3.735, 10.257, 21.524], [10.305, 9.212, 22.457], [8.405, 3.944, 24.601], [6.132, 3.389, 19.068], [1.311, 0.52, 21.438], [9.799, 2.609, 20.392], [2.563, 7.56, 23.683], [1.558, 9.491, 23.432], [4.672, 1.997, 19.164], [0.385, 4.123, 19.467], [2.815, 7.81, 14.467], [5.591, 4.062, 13.134], [7.316, 6.934, 17.144], [10.122, 4.118, 15.973], [8.513, 7.881, 14.748], [5.265, 8.658, 17.702], [7.855, 0.136, 13.259], [4.99, 1.2, 15.258], [3.296, 3.211, 18.394], [1.84, 0.073, 17.057], [8.859, 4.725, 19.304], [9.723, 6.012, 17.107], [8.349, 4.146, 13.41], [5.522, 1.755, 17.102], [0.765, 3.435, 17.534], [4.161, 6.348, 13.312], [3.629, 10.129, 15.881], [6.584, 4.92, 17.345], [9.434, 1.178, 14.998], [7.244, 0.28, 11.309], [9.045, 9.884, 16.851], [1.274, 5.348, 15.864]]}, "structure_after_r2SCAN": {"cell_angstrom": [10.5, 10.5, 31.0], "elements": "Si O O Si Si Si Si O O Si Si O Si O O O O O O Si O O Si O O O O Si O Si O Si O O O O O O Si O O O Si O Si O Si Si O Si O Si Si O O Si O O O O O O O Si O Si O O O O O O O O O O Hf O O O O O O Hf Hf O Hf Hf Hf Hf O Hf O O Hf Hf Hf O O O O O O Hf Hf O O O O O O O Hf O O Hf O O O O O Hf O Hf O O O O O O O Hf O Hf O Hf Hf O O O Hf O Hf Hf Po O O Po Ra Ra O Po O Po O O O O O O O Po O Po O O", "tags": "1110011111001010100011011001101010001010101110000111001010011011011101011112112112111111121112112111212211211121221112212111221212211211211122111111111111111111111111", "positions_angstrom": [[9.474, 0.716, 13.471], [4.421, 4.656, 10.974], [3.218, 8.073, 11.668], [3.596, 3.694, 6.835], [5.059, 10.08, 8.654], [6.972, 3.788, 14.174], [2.476, 2.941, 14.126], [10.543, 10.221, 12.719], [9.351, 1.912, 12.347], [1.788, 7.289, 11.679], [6.963, 6.134, 8.422], [6.933, 4.547, 8.712], [0.562, 9.935, 11.206], [4.485, 0.013, 5.444], [6.967, 2.258, 14.711], [4.47, 0.942, 7.958], [1.975, 0.195, 11.06], [0.477, 1.61, 8.101], [4.698, 9.013, 7.507], [1.615, 8.083, 7.293], [3.054, 4.065, 13.12], [10.156, 5.767, 9.557], [4.222, 6.594, 6.787], [0.042, 4.201, 11.657], [8.134, 3.64, 10.879], [10.227, 4.294, 7.444], [6.672, 10.283, 8.821], [4.433, 9.056, 11.455], [2.714, 1.56, 13.253], [5.058, 1.201, 6.441], [6.779, 5.786, 19.515], [3.952, 9.093, 6.043], [10.121, 0.021, 9.982], [4.401, 7.62, 5.507], [2.312, 8.982, 6.084], [0.42, 6.954, 7.221], [1.884, 5.943, 10.795], [8.428, 6.353, 7.719], [4.359, 3.378, 9.979], [5.656, 6.439, 7.53], [0.748, 8.344, 11.002], [4.059, 3.789, 8.382], [3.111, 1.075, 11.794], [3.48, 2.196, 10.687], [7.243, 3.29, 9.618], [4.502, 2.638, 5.99], [7.608, 0.792, 7.922], [0.862, 3.185, 7.919], [8.03, 2.126, 8.793], [7.246, 7.568, 11.256], [1.415, 6.94, 13.193], [0.75, 4.885, 10.377], [9.959, 5.845, 7.96], [2.048, 3.235, 6.818], [8.195, 8.878, 10.812], [10.395, 0.1, 8.355], [6.823, 6.937, 9.81], [1.39, 3.783, 9.345], [3.802, 5.15, 6.186], [4.358, 9.541, 9.927], [4.324, 10.5, 12.204], [8.996, 0.065, 7.493], [3.557, 0.098, 18.65], [4.416, 4.826, 12.663], [0.916, 9.347, 8.094], [9.155, 3.518, 12.127], [5.829, 2.621, 10.008], [5.897, 8.473, 11.774], [6.688, 1.162, 6.606], [3.383, 2.829, 15.48], [2.917, 7.122, 7.702], [7.86, 6.738, 12.404], [6.78, 7.917, 21.703], [3.34, 6.62, 16.179], [1.113, 7.988, 15.597], [7.143, -0.306, 25.625], [8.274, 2.352, 19.522], [2.417, 8.432, 17.981], [9.073, 5.47, 23.985], [9.478, 6.961, 21.831], [0.714, 5.341, 20.703], [10.337, 3.43, 23.244], [1.892, 2.975, 20.962], [9.704, 9.434, 18.922], [8.781, 6.397, 18.933], [5.841, -0.3, 19.559], [2.745, 9.355, 20.236], [5.634, 6.346, 21.071], [0.624, 1.751, 22.233], [5.67, 5.27, 24.494], [4.033, 7.462, 19.82], [5.999, 1.748, 22.711], [7.248, 1.428, 21.019], [3.983, 8.862, 24.453], [7.289, 9.72, 20.815], [10.678, 5.418, 22.713], [8.009, 7.048, 23.279], [4.568, 2.038, 21.271], [8.673, 2.565, 17.342], [6.964, 4.903, 15.316], [7.055, 4.272, 25.469], [8.002, 8.285, 19.323], [0.775, 6.971, 23.749], [5.903, 9.313, 24.434], [2.652, 6.183, 20.568], [1.602, 7.899, 21.072], [7.817, 2.137, 23.535], [6.581, 5.525, 22.66], [4.135, 4.82, 20.879], [4.0, 6.935, 22.223], [2.395, 1.933, 23.37], [0.901, 2.97, 14.378], [3.147, 0.005, 23.197], [6.468, 7.341, 24.605], [4.883, 5.054, 17.321], [3.154, 4.096, 17.161], [10.46, 7.562, 18.632], [6.788, -0.274, 22.818], [5.029, 3.557, 23.472], [6.799, 9.998, 15.622], [3.916, 6.002, 24.997], [3.362, 3.494, 22.316], [1.021, -0.192, 19.036], [1.309, 6.75, 17.222], [8.951, 8.728, 23.896], [10.295, 0.262, 23.34], [8.304, 0.484, 18.733], [9.308, 1.857, 25.574], [9.398, 9.694, 20.984], [2.244, 5.096, 22.962], [4.863, 0.748, 24.021], [8.215, 0.703, 16.608], [2.195, 5.366, 18.615], [8.585, 0.386, 24.455], [4.074, 9.776, 21.617], [10.592, 8.78, 22.533], [8.709, 3.513, 24.67], [6.408, 3.025, 19.128], [1.656, 0.084, 21.536], [10.074, 2.211, 20.484], [2.866, 7.129, 23.752], [1.862, 9.06, 23.501], [4.999, 1.575, 19.288], [0.663, 3.707, 19.568], [2.918, 7.627, 14.55], [5.751, 3.97, 13.096], [7.613, 6.548, 17.264], [10.347, 3.79, 16.102], [8.748, 7.482, 14.893], [5.433, 8.204, 17.699], [8.058, -0.149, 13.21], [5.265, 0.833, 15.322], [3.579, 2.712, 18.414], [2.128, -0.209, 17.254], [9.119, 4.332, 19.373], [10.003, 5.646, 17.2], [8.456, 4.077, 13.447], [5.862, 1.38, 17.137], [0.994, 3.008, 17.602], [4.348, 6.294, 13.28], [3.832, 9.831, 15.883], [6.78, 4.584, 17.488], [9.557, 1.022, 15.005], [7.429, 0.129, 11.347], [9.411, 9.646, 16.896], [1.557, 4.978, 15.987]]}, "run_times": ["melt and quench of 2 cells with the learned potential PET-MAD, 64 runs (166 atoms): 2,063 to 6,003 s each on 4 vCPUs (AMD EPYC, Intel Xeon).", "r²SCAN relaxation, 128 runs (166 atoms): 557 to 3,109 s each on 16 vCPUs (AMD EPYC, Intel Xeon).", "HSE06 single point, 4 runs (166 atoms): 847 to 1,569 s each on 16 vCPUs (AMD EPYC, Intel Xeon)."]}